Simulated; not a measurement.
{"formula": "InGa3Se4", "space_group": "P6_3mc", "property": "point defect", "of": {"defect": "Ga vacancy", "site": ["Ga", "2a", 0, 0, 0.08]}, "method": {"name": "HSE06 supercell at one k-point, with the atoms held where r²SCAN+rVV10 left them after a search in PBEsol, and corrected for its size", "program": "VASP 6.6.1, with our DFT code for the band gap and the permittivities, and pydefect 0.10.1 for the correction"}, "notes": ["Charges from +3 to −1 were calculated, in a supercell of 144 atoms whose images lie 11.4 Å apart. There, at one mean-value k-point, away from Γ, VASP relaxed 13 defect structures with PBEsol, and then, with r²SCAN+rVV10, the best at each charge that the defect held. A relaxation stops, often at its first step in the second functional, once it is predicted to gain under 4 meV more in the first or 8 meV in the second, and that gain is counted. One that runs out of steps may have up to 50 meV left. The size correction (after Kumagai and Oba) uses a static permittivity taken as 6.5 to 10.6 by axis. In our DFT code's perturbation theory with r²SCAN a polar vibration is too near zero in frequency to fix the permittivity, and that vibration is taken as real and very soft. Of three sites it is on the one that is lowest at a charge of +1, by 0.47 and 0.49 eV in PBEsol. Its other charges were started only there, and on another site its levels may differ.", "Only the nearest neighbours are listed, so longer bonds may be left out.", "A shallow level's depth isn't the hybrid's own, since the model takes its mass and permittivity from the study in r²SCAN.", "The remaining notes are on the crystal's structure and ground state.", "The gap in r²SCAN+rVV10 is typically 20 to 30% too narrow, by our tests."], "values": {"host_band_gap_eV": 1.55, "stable_charges": [0, -1], "transition_levels": [{"charges": "0/-1", "above_valence_band_eV": 0.06, "below_conduction_band_eV": 1.49, "kind": "shallow acceptor"}]}, "structure": {"cell": {"a": 3.814, "c": 32.636}, "sites": [["In", "2a", 0, 0, 0], ["Ga", "2a", 0, 0, 0.08], ["Ga", "2b", "1/3", "2/3", 0.249], ["Ga", "2b", "1/3", "2/3", 0.3236], ["Se", "2a", 0, 0, 0.2143], ["Se", "2a", 0, 0, 0.3581], ["Se", "2b", "1/3", "2/3", 0.4577], ["Se", "2b", "1/3", "2/3", 0.6148]], "relaxed_in": "r²SCAN+rVV10", "starting_structure": "a calculated one, made by putting other elements into a structure from the Materials Project or the Crystallography Open Database and relaxing it with the learned potential PET-OMat"}, "ground_state": {"method": "r²SCAN+rVV10", "program": "our DFT code", "energy_above_hull_meV_per_atom": 19, "magnetic_order": "none"}, "notes_on_the_results": {"notes": ["VASP then ran HSE06 on two of the defect's structures and on the perfect cell, with the atoms held. Those are the states that were stable in r²SCAN or might become so, and the hybrid hasn't tested any other charge. The valence-band top is the perfect cell's highest level, moved by r²SCAN's step from its k-point to the true top, and the gap of 1.5 eV is HSE06's by our DFT code.", "As the Fermi level rises through the gap, the defect's charge goes from 0 to −1. (0/−1) is shallow: no deeper state of its hole was found, and a hydrogen-like model with a calculated band mass of 0.33 free-electron masses binds it by roughly 0.056 eV. No positive state was found to be stable in the gap.", "Counting from the valence-band top, the study from r²SCAN+rVV10's energies, in the same gap, has (0/−1) shallow, about 0.056 eV from the valence-band top by a hydrogen-like model.", "At a charge of −1, one In atom nearby moves 1.2 Å towards the site, and then has 6 Se at 2.80 to 3.03 Å."], "on_the_method": {"known_error": "This sort of defect wasn't checked systematically, but donors' levels deeper than 0.1 eV were 0.3 eV from measured ones on average, and anion vacancies' 0.5 eV."}}, "run_times": {"this_property": ["Our DFT code, r²SCAN single point, 2 runs (16 atoms): 16 s (36 k-points) and 46 s (200 k-points) on 4 vCPUs (AMD EPYC).", "Our DFT code, r²SCAN single point with band energies (16 atoms, 36 k-points, bands at 42 k-points): 21 s on 16 vCPUs (AMD EPYC).", "Our DFT code, r²SCAN single point with band energies (16 atoms, 36 k-points, bands at 3 k-points): 16 s on 4 vCPUs (AMD EPYC).", "Our DFT code, HSE06 single point with band energies (16 atoms, 49 k-points, bands at 2 k-points): 2.1 min on 16 vCPUs (Intel Xeon).", "Our DFT code, r²SCAN single point with band energies (16 atoms, 64 k-points, bands at 4 k-points): 37 s on 4 vCPUs (Intel Xeon).", "Our DFT code, r²SCAN DFPT Γ-point phonons, permittivity and Born charges with their ground state (16 atoms, 64 k-points, 128-point k-mesh for the density and further k-points of its own for the field's response): 3.9 min on 16 vCPUs (Intel Xeon).", "pydefect, finite-size charge corrections, 13 runs: 2 to 4 s each on 4 vCPUs (Intel Xeon), summing to 40 s.", "Its runs, timed or not, include those on the perfect crystal, and the semilocal search for the defect's structures."]}}